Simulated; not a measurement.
{"formula": "C11H8Fe2O7S2", "space_group": "P-1", "property": "electric field gradients and quadrupole couplings", "method": {"name": "r²SCAN+rVV10", "program": "dft", "known_error": "In our tests on 74 crystals, 83 quadrupole couplings of various elements lay typically 10% from the measured ones, and within 25% four times in five, though small ones can be far off."}, "notes": ["The gradients are for atoms at rest. Vzz is the tensor's principal value of largest size. A coupling is the size of eQVzz/h, for the isotope's tabulated quadrupole moment Q (Stone, IAEA, INDC(NDS)-0833, 2021). A site's number counts its element's sites in the structure's order.", "Our tests had no ²H. Where water or a CH₃, NH₃ or NH₄ group turns, a measured coupling is an average, and can be far smaller.", "The remaining notes are on the crystal's structure and ground state.", "In a crystal of molecules, the gap in r²SCAN+rVV10 was typically 35 to 45% narrower than by G₀W₀ in our tests."], "caution": "Some of these results are doubtful; see the notes after them.", "structure": {"cell": {"a": 8.578, "b": 9.172, "c": 10.065, "alpha": 99.62, "beta": 93.9, "gamma": 111.62}, "sites": [["Fe", "2i", 0.0854, 0.4487, 0.2337], ["Fe", "2i", 0.2881, 0.3142, 0.205], ["H", "2i", 0.2779, 0.8673, 0.2262], ["H", "2i", 0.2929, 0.8536, 0.4016], ["H", "2i", 0.2835, 0.0235, 0.5901], ["H", "2i", 0.3118, 0.0134, 0.7654], ["H", "2i", 0.3965, 0.3424, 0.6072], ["H", "2i", 0.4255, 0.3371, 0.8667], ["H", "2i", 0.4528, 0.7649, 0.074], ["H", "2i", 0.5018, 0.7603, 0.4978], ["C", "2i", 0.0099, 0.6054, 0.249], ["C", "2i", 0.034, 0.6465, 0.6475], ["C", "2i", 0.0643, 0.686, 0.9028], ["C", "2i", 0.1999, 0.1672, 0.3022], ["C", "2i", 0.2054, 0.176, 0.048], ["C", "2i", 0.3625, 0.8753, 0.3154], ["C", "2i", 0.3769, 0.0482, 0.679], ["C", "2i", 0.463, 0.6919, 0.1471], ["C", "2i", 0.4795, 0.7829, 0.2903], ["C", "2i", 0.492, 0.6885, 0.397], ["C", "2i", 0.4995, 0.3302, 0.2165], ["O", "2i", 0.0524, 0.303, 0.7432], ["O", "2i", 0.1076, 0.7082, 0.5682], ["O", "2i", 0.1389, 0.0752, 0.3668], ["O", "2i", 0.1627, 0.7796, 0.9888], ["O", "2i", 0.1526, 0.0917, 0.9434], ["O", "2i", 0.3618, 0.6569, 0.7755], ["O", "2i", 0.5051, 0.0286, 0.3477], ["S", "2i", 0.2807, 0.5025, 0.0888], ["S", "2i", 0.3121, 0.5015, 0.3909]], "relaxed_in": "r²SCAN+rVV10", "starting_structure": "a measured one from the Crystallography Open Database"}, "values": {"sites": {"Fe1": {"Vzz_1e21_V_per_m2": -4.89, "asymmetry": 0.39}, "Fe2": {"Vzz_1e21_V_per_m2": -4.02, "asymmetry": 0.23}, "H1": {"Vzz_1e21_V_per_m2": 2.7, "asymmetry": 0.06, "isotope": "2H", "quadrupole_coupling_size_MHz": 0.186, "highest_NQR_line_MHz": 0.142}, "H2": {"Vzz_1e21_V_per_m2": 2.69, "asymmetry": 0.06, "isotope": "2H", "quadrupole_coupling_size_MHz": 0.186, "highest_NQR_line_MHz": 0.142}, "H3": {"Vzz_1e21_V_per_m2": 2.66, "asymmetry": 0.05, "isotope": "2H", "quadrupole_coupling_size_MHz": 0.184, "highest_NQR_line_MHz": 0.14}, "H4": {"Vzz_1e21_V_per_m2": 2.67, "asymmetry": 0.04, "isotope": "2H", "quadrupole_coupling_size_MHz": 0.185, "highest_NQR_line_MHz": 0.14}, "H5": {"Vzz_1e21_V_per_m2": 2.69, "asymmetry": 0.03, "isotope": "2H", "quadrupole_coupling_size_MHz": 0.186, "highest_NQR_line_MHz": 0.141}, "H6": {"Vzz_1e21_V_per_m2": 2.67, "asymmetry": 0.02, "isotope": "2H", "quadrupole_coupling_size_MHz": 0.185, "highest_NQR_line_MHz": 0.139}, "H7": {"Vzz_1e21_V_per_m2": 2.71, "asymmetry": 0.04, "isotope": "2H", "quadrupole_coupling_size_MHz": 0.187, "highest_NQR_line_MHz": 0.142}, "H8": {"Vzz_1e21_V_per_m2": 2.57, "asymmetry": 0.04, "isotope": "2H", "quadrupole_coupling_size_MHz": 0.178, "highest_NQR_line_MHz": 0.135}, "C1": {"Vzz_1e21_V_per_m2": -6.68, "asymmetry": 0.04}, "C2": {"Vzz_1e21_V_per_m2": -6.63, "asymmetry": 0.1}, "C3": {"Vzz_1e21_V_per_m2": -6.63, "asymmetry": 0.1}, "C4": {"Vzz_1e21_V_per_m2": -6.72, "asymmetry": 0.09}, "C5": {"Vzz_1e21_V_per_m2": -6.66, "asymmetry": 0.1}, "C6": {"Vzz_1e21_V_per_m2": 3.87, "asymmetry": 0.33}, "C7": {"Vzz_1e21_V_per_m2": 3.68, "asymmetry": 0.38}, "C8": {"Vzz_1e21_V_per_m2": 2.41, "asymmetry": 0.21}, "C9": {"Vzz_1e21_V_per_m2": -0.16, "asymmetry": 0.96}, "C10": {"Vzz_1e21_V_per_m2": 2.64, "asymmetry": 0.36}, "C11": {"Vzz_1e21_V_per_m2": -6.66, "asymmetry": 0.04}, "O1": {"Vzz_1e21_V_per_m2": -1.46, "asymmetry": 0.46, "Vzz_axis": "towards a neighbouring C", "isotope": "17O", "quadrupole_coupling_size_MHz": 0.903, "highest_NQR_line_MHz": 0.261}, "O2": {"Vzz_1e21_V_per_m2": 1.18, "asymmetry": 0.81, "Vzz_axis": "at 90° to its shortest bond (to C)", "isotope": "17O", "quadrupole_coupling_size_MHz": 0.731, "highest_NQR_line_MHz": 0.2}, "O3": {"Vzz_1e21_V_per_m2": 1.51, "asymmetry": 0.87, "Vzz_axis": "at 88° to its shortest bond (to C)", "isotope": "17O", "quadrupole_coupling_size_MHz": 0.933, "highest_NQR_line_MHz": 0.252}, "O4": {"Vzz_1e21_V_per_m2": 1.4, "asymmetry": 0.05, "Vzz_axis": "at 87° to its shortest bond (to C)", "isotope": "17O", "quadrupole_coupling_size_MHz": 0.864, "highest_NQR_line_MHz": 0.259}, "O5": {"Vzz_1e21_V_per_m2": 1.14, "asymmetry": 0.8, "Vzz_axis": "at 87° to its shortest bond (to C)", "isotope": "17O", "quadrupole_coupling_size_MHz": 0.705, "highest_NQR_line_MHz": 0.193}, "O6": {"Vzz_1e21_V_per_m2": -1.25, "asymmetry": 0.6, "Vzz_axis": "towards a neighbouring C", "isotope": "17O", "quadrupole_coupling_size_MHz": 0.774, "highest_NQR_line_MHz": 0.219}, "O7": {"Vzz_1e21_V_per_m2": -19.6, "asymmetry": 0.67, "Vzz_axis": "at 90° to its shortest bond (to C)", "isotope": "17O", "quadrupole_coupling_size_MHz": 12.2, "highest_NQR_line_MHz": 3.4}, "S1": {"Vzz_1e21_V_per_m2": 14.2, "asymmetry": 0.72, "isotope": "33S", "quadrupole_coupling_size_MHz": 23.8, "highest_NQR_line_MHz": 12.9}, "S2": {"Vzz_1e21_V_per_m2": 13.7, "asymmetry": 0.79, "isotope": "33S", "quadrupole_coupling_size_MHz": 23.0, "highest_NQR_line_MHz": 12.6}}}, "ground_state": {"method": "r²SCAN+rVV10", "program": "dft", "energy_above_hull_meV_per_atom": 309, "magnetic_order": "none"}, "notes_on_the_results": {"notes": ["By Löwdin's projections, O1's p orbital along the axis of Vzz holds 1.57 electrons, and the two across it 1.49 each on average; O3's p orbital along the axis of Vzz holds 1.47 electrons, and the two across it 1.54 each on average; O7's p orbital along the axis of Vzz holds 1.90 electrons, and the two across it 1.42 each on average. These counts move charge from anions to cations, so they compare only between sites with like neighbours, and to about 0.03 electron. In our tests such counts followed large changes of a gradient, but not always those of about 10%.", "Where the asymmetry is near 1, Vzz's sign and axis say little.", "The remaining notes are on the crystal's structure and ground state.", "Its volume ends 6% smaller than in the measured structure from which it began. The calculation leaves out thermal and zero-point expansion."]}, "run_times": {"this_property": ["r²SCAN+rVV10 single point with electric field gradients (60 atoms, 60 k-points): 45 s on 16 vCPUs (Intel Xeon).", "r²SCAN+rVV10 single point (60 atoms, 60 k-points): 58 s on 16 vCPUs (Intel Xeon).", "Together these used 27 vCPU-minutes."]}}